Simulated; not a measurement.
{"formula": "Ag3Ga5", "space_group": "Pmm2", "property": "Bader charges", "method": {"name": "r²SCAN, with Bader's analysis of the density", "program": "our DFT code", "known_error": "In our tests on over 100 crystals, our DFT code's and VASP's mean charges of an element differed by 0.01 e in the median, and by about 0.3 e at most, in perchlorates, where our DFT code's match a calculation with all the electrons."}, "notes": ["Sites are numbered by element in the order of the structure's list, and are given only where an element's atoms differ by 0.05 e or more.", "A Bader charge is not an oxidation state: in a salt it's usually smaller, and in an alloy it also counts how the atoms share the space.", "Our own script averages the atoms' charges, and gives any maximum of the density on a bond between two like atoms of a non-metal or metalloid to those atoms.", "Electrons between the atoms, as in an electride, count as an atom's unless the density has a maximum there."], "structure": {"cell": {"a": 2.912, "b": 5.754, "c": 8.262}, "sites": [["Ag", "1a", 0, 0, 0], ["Ag", "2h", 0.5, 0.2482, 0.2558], ["Ga", "1a", 0, 0, 0.5064], ["Ga", "1b", 0, 0.5, 0.0161], ["Ga", "1b", 0, 0.5, 0.5018], ["Ga", "2h", 0.5, 0.255, 0.7589]], "relaxed_in": "r²SCAN", "starting_structure": "a calculated one from the Alexandria database"}, "values": {"mean_charges_e": {"Ag": -0.12, "Ga": 0.07}, "charges_of_unlike_sites_e": {"Ga1": 0.06, "Ga2": 0.12, "Ga3": 0.08, "Ga4": 0.05}, "mean_basin_volumes_Å3": {"Ag": 17.9, "Ga": 17.0}}, "ground_state": {"method": "r²SCAN", "program": "our DFT code", "energy_above_hull_meV_per_atom": 97, "magnetic_order": "none"}, "run_times": {"this_property": ["Our DFT code, r²SCAN single point with Bader charges (8 atoms, 672 k-points): 45 s on 4 vCPUs (AMD EPYC)."]}}